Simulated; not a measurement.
{"formula": "C6H8Cl2F3N3", "space_group": "Cmcm", "property": "orbital make-up of the electronic states", "method": {"name": "r²SCAN+rVV10, with Löwdin's projections of the states", "program": "our DFT code", "known_error": "In our tests on 61 crystals, our DFT code and VASP agreed within 0.05 eV on a centre and 1 point on a share nine times in ten, but another choice of orbitals often changes a share by 10 to 60% of itself, and typically moves a centre by 0.1 eV, or by 0.3 for an early metal's d and 0.7 for a metal's p."}, "notes": ["Our DFT code projects the states on free atoms' orbitals, made orthogonal by Löwdin's method, and our own script averages over energy, so counts and shares are approximate.", "A shell's centre is the mean energy of the middle 80% of its filled states, over all its element's atoms, and its marks are the means around their 10% and 90% points. Its count includes its share of the bonds, so a formally empty shell has one too.", "Energies are from the valence-band top, and states are counted down to −12 eV. A shell may have gaps between its marks, so its centre is a mean and needn't be a level. Weight in a distant band can pull a mark far out, and the centre too.", "The shares of the highest filled and the lowest empty state are means over any states that are degenerate with them. Those within 0.3 eV can differ, since a flatter band nearby can outweigh that state.", "The rest of the states lies in shells that aren't named, such as most elements' outer s, or in no orbital, as between the atoms.", "The remaining notes are on the crystal's structure and ground state.", "In a crystal of molecules, the gap in r²SCAN+rVV10 was typically 35 to 45% narrower than by G₀W₀ in our tests."], "caution": "Some of these results are doubtful; see the notes after them.", "structure": {"cell": {"a": 15.871, "b": 9.518, "c": 6.009}, "sites": [["C", "4c", 0, -0.0144, 0.25], ["C", "4c", 0, 0.2834, 0.25], ["C", "8g", 0.0747, 0.0605, 0.25], ["C", "8g", 0.0756, 0.2056, 0.25], ["H", "8g", 0.0541, 0.482, 0.25], ["H", "8g", 0.2067, 0.2092, 0.25], ["H", "16h", 0.1622, 0.3398, 0.1072], ["N", "4c", 0, 0.425, 0.25], ["N", "8g", 0.1556, 0.2784, 0.25], ["Cl", "8g", 0.1687, 0.6263, 0.25], ["F", "4c", 0, 0.8458, 0.25], ["F", "8g", 0.1471, -0.0106, 0.25]], "relaxed_in": "r²SCAN+rVV10", "starting_structure": "a calculated one from the Materials Cloud three-dimensional crystals database, as copied in the data set Massive Atomic Diversity"}, "values": {"filled_shells": {"C 2p": {"electrons_per_atom": 2.2, "centre_eV": -6.39, "lower_mark_eV": -10.4, "upper_mark_eV": -1.6}, "H 1s": {"electrons_per_atom": 0.4, "centre_eV": -8.73, "lower_mark_eV": -10.2, "upper_mark_eV": -4.9}, "N 2p": {"electrons_per_atom": 3.8, "centre_eV": -8.27, "lower_mark_eV": -10.3, "upper_mark_eV": -2.8}, "Cl 3p": {"electrons_per_atom": 5.7, "centre_eV": -2.31, "lower_mark_eV": -2.9, "upper_mark_eV": -1.9}, "F 2p": {"electrons_per_atom": 5.0, "centre_eV": -7.23, "lower_mark_eV": -10.0, "upper_mark_eV": -4.5}}, "shares_within_0.3_eV_of_the_valence_band_top_percent": {"C 2p": 58, "N 2p": 30, "F 2p": 9, "H 1s": 1, "Cl 3p": 1, "the rest": 1}, "shares_within_0.3_eV_of_the_conduction_band_bottom_percent": {"C 2p": 86, "F 2p": 5, "H 1s": 3, "the rest": 5}, "shares_of_the_highest_filled_state_percent": {"C 2p": 57, "N 2p": 31, "F 2p": 9, "H 1s": 1, "Cl 3p": 1, "the rest": 1}, "shares_of_the_lowest_empty_state_percent": {"C 2p": 87, "F 2p": 5, "H 1s": 2, "Cl 3p": 1, "the rest": 5}}, "ground_state": {"method": "r²SCAN+rVV10", "program": "our DFT code", "energy_above_hull_meV_per_atom": 192, "magnetic_order": "none"}, "notes_on_the_results": {"notes": ["What a shell has below the lowest energy that is counted, as in the 2s bands of N, O and F, is left out, so its count can be short. That limit may run through a band here, so the marks and centres of C 2p, H 1s, N 2p and F 2p may depend on it."]}, "run_times": {"this_property": ["Our DFT code, r²SCAN+rVV10 single point with density of states (44 atoms, 36 k-points, 441-point k-mesh for the density of states): 67 s on 16 vCPUs (Intel Xeon)."]}}